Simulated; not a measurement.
{"step": "cyclo[CH(SiCl2)CHCHCHCH]* → (Cp)* + SiCl2*", "abbreviations": {"Cp": "cyclopentadienyl, C5H5"}, "face": "ZrSi₂(021)", "about": "Part of a network of reactions for the thermal atomic layer deposition of ZrSi2 on itself. The slab was cut from the crystal at rev-vdW-DF2's lattice (a = 3.698, b = 14.789, c = 3.674 Å), and is 8.9 Å thick, with its lowest 56% of atoms held and Si outermost. In rev-vdW-DF2 it had the lowest surface energy, by only 2.8%, of 36 endings of 9 low-index faces that aren't polar, each in its smallest cell, at chemical potentials midway between those of the film's equilibria with its two neighbouring solids. In rev-vdW-DF2's tests of this slab with Cl, CO and an adatom, a finer k-mesh than the energies' moved an energy of adsorption by up to 0.02 eV (1.3%), a wider cell (where the site was the same) by 0.03 eV (2.3%), and more held layers by 0.10 eV (7.1%), where the percentages are of those energies' mean size. By rev-vdW-DF2's static energies this ending would take up more Si even at the film's Si-poor limit, so a lone fragment here binds to a face that would probably be partly covered.", "method": "Plane-wave PAW DFT in our DFT code. rev-vdW-DF2 made the structures and vibrations, from starts that learned potentials proposed, and r²SCAN+rVV10, optB88-vdW and RPBE are single points on those structures. optB88-vdW is close kin to rev-vdW-DF2, so their agreement shows little, and RPBE has no dispersion, so it binds large fragments too weakly. A star marks what is adsorbed. Each fragment is alone in its cell on a clean face, where a film that grows is crowded and rough. Energies are electronic, with no zero-point energy unless they say so. The slab is Zr18Si36, with its lowest 30 atoms held, in a cell of 0.92 nm² by 27.5 Å, with a dipole correction. Its k-mesh is 2×2 shifted for structures and 3×3 for energies, which are extrapolated from a Gaussian smearing of 0.2 eV. Each energy had a search for lower electronic states. rev-vdW-DF2's also tested for a magnet, and the other methods have spin only where it found one. Wavenumbers are with the slab held still, so by the reduced mass the stretch of a bond to one of its atoms is too low, by up to about half where that atom is much the lighter. Reactants and products are each at their lowest found, and apart, from runs that aren't among those timed here. Atoms count as bonded within 1.22 times the sum of their covalent radii plus 0.1 Å, and hollows of different stacking aren't told apart.", "search": "The learned potential PET-MAD began 18 scans and 40 guesses with the bonds half made, and refined the lowest, which it also tried at 24 other places. Another learned potential climbed from 32 copies of the lowest tops. DFT tried 3 of the lowest paths, and a lower one may exist. Moves between sites and conformers are taken to be faster than the step. One calculator jumped between all these structures, which is the likely cause of any warning on its trajectory's energy.", "known_errors": ["Against 15 barriers of small molecules on Ru, Rh, Ir and NiAl, derived from measurements (three are those of functionals that match molecular beams, one of them RPBE), the mean absolute error was 0.41 eV (46% of the mean size) in rev-vdW-DF2, 0.50 (55%) in r²SCAN+rVV10, 0.35 (39%) in optB88-vdW and 0.16 (18%) in RPBE. On average rev-vdW-DF2 put the 7 from the gas 0.56 eV (77%) too low, the 5 splittings on the surface 0.29 eV (31%) too low and the 3 recombinations 0.28 eV (22%) too high. In rev-vdW-DF2, 29 differences between them of over 0.2 eV (0.87 on average) were 58% off, and 86% had the right sign. So rev-vdW-DF2 missed our pass mark (0.2 eV and 25%, with differences under 50% off and 85% right in sign). RPBE met it. Trends between faces are barely tested. No measured case had a halogen, a precursor or a large ligand, or was on Mo or a silicide.", "A random 162 steps were searched again on PET-MAD alone, about three times as hard and from another seed. In rev-vdW-DF2 its top was over 0.1 eV lower (about 14% of a typical barrier) in 24, and that much higher in 11. Only 10 of the lower ones were converged saddles that lead to the products, and those were at most 0.5 eV lower.", "As a test of the program alone, VASP made r²SCAN+rVV10 single points on the same structures for 1099 steps of smaller fragments without spin. Its barriers differed from our DFT code's by a mean 0.004 eV (0.6% of their mean size), and by at most 0.03."], "outcome": "The top is a saddle that was converged on DFT's forces, with a negative curvature along its mode. DFT relaxations from its two sides gave the structures before and after it. Those could stop at 0.05 eV/Å, so either may be a shelf and no true minimum.", "top_above_the_reactants_eV": {"rev-vdW-DF2": 0.52, "r²SCAN+rVV10": 0.74, "optB88-vdW": 0.5, "RPBE": 0.39, "range": "0.35 eV, 65% of their mean size (0.24 eV without RPBE)"}, "reaction_energy_eV": {"rev-vdW-DF2": -0.34, "r²SCAN+rVV10": -0.35, "optB88-vdW": -0.34, "RPBE": -0.55, "range": "0.21 eV, 53% of their mean size (0.01 eV without RPBE)", "signs": "agree"}, "rates": {"about": "By transition-state theory, at kT/h over the highest in free energy of the top and the two sides, with no tunnelling, diffusion or count of equivalent paths. Where two fragments meet, a constant is per site, and is to be multiplied by both coverages. The adsorbate's atoms vibrate harmonically on a rigid slab, with imaginary modes and those under 50 cm⁻¹ raised to that, which understates the entropy of what is loosely bound.", "°C": [200, 300, 400], "forward": {"rev-vdW-DF2_zero_point_change_to_the_top_eV": -0.01, "rev-vdW-DF2_prefactor_over_the_top_at_300_°C_per_s": "1.4e+13", "log10_rate_constant_per_s": {"rev-vdW-DF2": [7.7, 8.7, 9.4], "r²SCAN+rVV10": [5.4, 6.8, 7.7], "optB88-vdW": [7.9, 8.9, 9.5], "RPBE": [9.0, 9.8, 10.3], "range": [3.6, 3.0, 2.6], "range_without_RPBE": [2.5, 2.1, 1.8]}}, "backward": {"rev-vdW-DF2_zero_point_change_to_the_top_eV": -0.03, "rev-vdW-DF2_prefactor_over_the_top_at_300_°C_per_s": "1.4e+12", "log10_rate_constant_per_s": {"rev-vdW-DF2": [3.3, 4.9, 5.9], "r²SCAN+rVV10": [0.9, 2.8, 4.2], "optB88-vdW": [3.6, 5.1, 6.1], "RPBE": [2.4, 4.1, 5.3], "range": [2.7, 2.3, 1.9], "range_without_RPBE": [2.7, 2.3, 1.9]}}}, "in_rev-vdW-DF2": {"apart": {"cyclo[CH(SiCl2)CHCHCHCH]*": "Si to 1 Si; Cl to 1 Zr; C to 1 Si and 1 Zr; C to 1 Si", "(Cp)*": "C to 1 Si; C to 1 Zr", "SiCl2*": "Si to 2 Si and 1 Zr"}, "along_the_path": {"before": {"eV_against_the_top_on_the_structures_mesh": -0.02, "parting_Si2–C4_Å": 2.1, "bonded": "Si to 1 Zr; C to 1 Si and 1 Zr; H to 1 Zr"}, "top": {"eV_against_the_top_on_the_structures_mesh": 0.0, "parting_Si2–C4_Å": 2.33, "bonded": "Si to 1 Zr; C to 1 Si and 1 Zr; H to 1 Zr"}, "after": {"eV_against_the_top_on_the_structures_mesh": -0.26, "parting_Si2–C4_Å": 3.38, "bonded": "Si to 1 Si and 1 Zr; C to 1 Si and 1 Zr; H to 1 Zr"}}, "at_the_top": {"bonds_to_the_slab_Å": {"Si2–Zr(s)": [2.73], "C6–Si(s)": [2.0], "C6–Zr(s)": [2.85], "H7–Zr(s)": [2.26]}, "own_bonds_Å": {"Cl1–Si2": 2.12, "Si2–Cl3": 2.16, "Si2–C4": 2.33, "C4–C6": 1.51, "C6–C8": 1.49, "C8–C10": 1.37, "C4–C12": 1.4, "C10–C12": 1.43}, "bader_charge_e": -0.81, "bader_charges_e": {"Cl1": -0.74, "Si2": 1.27, "Cl3": -0.73, "C4": -0.23, "C6": -0.57, "C8": -0.04, "C10": -0.01, "C12": -0.01}, "work_function_eV": {"clean": 4.95, "with_it": 4.46}, "d_band_centre_of_the_bonded_atoms_when_clean_eV": 1.3, "largest_move_of_a_slab_atom_Å": 0.16, "wavenumbers_cm-1": "71i 46 60 72 98 113 117 132 161 181 223 262 270 399 459 536 616 737 790 795 826 876 916 927 946 1040 1056 1095 1124 1173 1254 1373 1378 1492 2542 3050 3094 3122 3136", "structure_Å": "Cl1 0.00 0.00 2.76; Si2 1.13 1.26 1.48; Cl3 2.85 1.53 2.77; C4 -0.18 3.12 2.04; H5 -1.07 2.50 1.90; C6 0.05 4.34 1.18; H7 -0.96 4.84 1.07; C8 0.94 5.19 2.02; H9 1.32 6.16 1.69; C10 1.18 4.58 3.22; H11 1.82 4.95 4.01; C12 0.44 3.35 3.27; H13 0.41 2.67 4.12; Zr(s) 1.55 1.19 -1.21; Zr(s) -1.31 5.38 -1.10; Si(s) 0.97 3.86 -0.53"}}, "run_times": ["a search for a fragment's poses with the learned potential PET-MAD (67 atoms): 654 s on 16 vCPUs (Intel Xeon).", "a search for a step's saddles with the learned potential PET-MAD (67 atoms): 1,490 s on 16 vCPUs (Intel Xeon).", "rev-vdW-DF2 search for a saddle and its ends in our DFT code, with the learned potential PET-MAD choosing the steps, 2 runs (67 atoms): 495 to 675 s each on 16 vCPUs (AMD EPYC, Intel Xeon).", "rev-vdW-DF2 relaxation of a slab in our DFT code (54 atoms): 18 s on 16 vCPUs (AMD EPYC).", "rev-vdW-DF2 single point on a slab in our DFT code, with a search for lower electronic states, 3 runs (54 to 67 atoms): 10 to 330 s each on 16 vCPUs (AMD EPYC, Intel Xeon).", "r²SCAN+rVV10 single point on a slab in our DFT code, with a search for lower electronic states, 2 runs (54 to 67 atoms): 70 to 227 s each on 16 vCPUs (AMD EPYC, Intel Xeon).", "optB88-vdW single point on a slab in our DFT code, with a search for lower electronic states, 2 runs (54 to 67 atoms): 22 to 75 s each on 16 vCPUs (AMD EPYC, Intel Xeon).", "RPBE single point on a slab in our DFT code, with a search for lower electronic states, 2 runs (54 to 67 atoms): 42 to 46 s each on 16 vCPUs (Intel Xeon).", "searches for saddles and their ends with a learned potential, and not DFT (67 atoms): 19 s on one shared H100.", "rev-vdW-DF2 force constants of an adsorbate by finite differences in our DFT code, 3 runs (67 atoms): 326 to 398 s each on 16 vCPUs (AMD EPYC, Intel Xeon)."]}